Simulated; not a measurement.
{"formula": "Y5Ge4", "space_group": "Cmce", "property": "surface energy and work function", "of": {"face": "(1 0 0)", "termination": "Ge, with 2 Y at 0.94 Å beneath it as cut"}, "method": {"name": "r²SCAN on a slab", "program": "dft", "known_error": "In our r²SCAN tests, work functions were 0.2 eV too low on average and up to 0.7 (37 faces of 16 crystals), and five elements' mean surface energies within 21% of measurement; compounds' are untested."}, "notes": ["The surface stress is rough: in our test on one face of a metal, it went from 0.8 to 1.9 N/m with the mesh and the thickness.", "The cut breaks 13.5 Y–Ge (2.97 Å) and 6.7 Y–Y (3.52 Å) bonds per nm², for the two new faces together.", "The slab is bare and stoichiometric. A learned potential (PET-OMat) chose its cut and starting positions, from which r²SCAN relaxed it, with its middle held. A reconstruction may have been missed, and no other thickness was tried."], "caution": "The crystal's structure or ground state is in some doubt; see the notes after the results.", "structure": {"cell": {"a": 14.752, "b": 7.704, "c": 7.717}, "sites": [["Y", "4a", 0, 0, 0], ["Y", "16g", 0.139, 0.1712, 0.3335], ["Ge", "8d", 0.203, 0, 0], ["Ge", "8f", 0, 0.1269, 0.6278]], "relaxed_in": "r²SCAN", "starting_structure": "a measured one from the Crystallography Open Database", "slab": {"atoms": 36, "thickness_A": 14.8, "surface_cell": {"a": 7.7, "b": 7.72, "gamma": 90.0}}}, "values": {"surface_energy_J_per_m2": 1.1, "work_function_eV": 4.58, "tensile_surface_stress_averaged_over_directions_N_per_m": 1.0, "outer_atoms_move_out_from_slab_middle_A": {"Ge": -0.09}}, "ground_state": {"method": "r²SCAN", "program": "dft", "energy_above_hull_meV_per_atom": 10, "magnetic_order": "none"}, "notes_on_the_results": {"notes": ["The remaining notes are on the crystal's structure and ground state.", "The crystal's relaxation moved far from the starting structure.", "The crystal's relaxation began in space group Pnma with 36 atoms in the primitive cell, and ended within 0.03 Å of the higher symmetry of space group Cmce."]}, "run_times": {"this_property": ["The learned potential PET-OMat, first guess at the structure, which DFT may not use (18 atoms): 9 s on 4 vCPUs (Intel Xeon).", "The learned potential PET-OMat, screening and relaxations of candidate slabs, 3 runs (at most 112 atoms): from 68 s (1 face) to 6.2 min (13 faces) on 16 vCPUs (AMD EPYC), summing to 8.8 min.", "r²SCAN relaxation in a fixed cell (36 atoms, 25 k-points, cell with vacuum, 4 steps): 50 s on 16 vCPUs (AMD EPYC).", "r²SCAN relaxation in a fixed cell (36 atoms, 25 k-points, cell with vacuum, 6 steps): 5 s on one H100 GPU.", "r²SCAN single point (36 atoms, 56 k-points, cell with vacuum): 28 s on 16 vCPUs (AMD EPYC).", "r²SCAN single point, 3 runs: from 3 s (18 atoms, 576 k-points) to 4 s (36 atoms, 64 k-points, cell with vacuum) on one H100 GPU, summing to 11 s.", "r²SCAN single point with band energies (36 atoms, 64 k-points, bands at 13 k-points, cell with vacuum): 94 s on 16 vCPUs (Intel Xeon).", "r²SCAN relaxation in a fixed cell, 2 runs (cell with vacuum): 1.7 min (36 atoms, 25 k-points, 5 steps) and 5.8 min (72 atoms, 15 k-points, 6 steps) on 16 vCPUs.", "r²SCAN single point, 4 runs: from 79 s (18 atoms, 490 k-points) to 4.5 min (72 atoms, 28 k-points, cell with vacuum) on 16 vCPUs (Intel Xeon), summing to 11 min.", "Together these used 8.2 vCPU-hours and 16 s of an H100.", "These runs were for 4 cuts of its faces together."]}}